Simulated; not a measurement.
{"material": "amorphous SiO₂/largely crystalline HfO₂ with an oxide layer of Al, at 3.6×10¹⁴ cations/cm²", "family": "thinner and thicker dipole layers between amorphous silica and largely crystalline hafnia", "design": {"dopant": "Al", "codopant": null, "share": 50, "cations": 4}, "added_cations_1e14_per_cm2": {"Al": 3.63}, "method": "Learned potentials made this structure. NEP89 quenched the two films, and PET-MAD relaxed them, and then, with every mass set to 25 u, melted the middle of the stack at 5000 K, held it at 3200 K for 4.5 ps, cooled it to 1400 K in 9 ps and then to 100 K, and relaxed it. r²SCAN at 500 eV (PAW, Γ point, dipole correction) then relaxed it for up to 12 steps, towards 0.12 eV/Å. Atoms tagged 0 stayed where the potentials put them, and those tagged 2 moved as one body. The undoped stacks' and crystalline oxides' values were calculated beforehand in the DFT code, with the same PAW files. A threshold shift is the vacuum step of a blank, which is the same stack with a layer of HfO₂, less this stack's. The blank's layer has as many cations as this one. What HSE06 adds to the blank is taken from a blank with eight. No cell was tested for whether bonds still join the silica to the hafnia.", "check_against_measurements": "At this dose the method failed its check. With La, Al and Y, mean shifts from the blank were 0.165 V off, where predicting no shift gives 0.166, though the three came out in the measured order. From the stack with no layer, which wasn't the check's zero, they were 0.05 V off. The measured values were interpolated or scaled from other doses, and the other elements and quantities are unchecked at this one. Measured with Al alone, in other stacks: +40 mV for each 10¹⁴/cm² (Suarez-Segovia et al., IEEE Electron Device Letters), and +0.12 V for 0.56 nm of its oxide (Zheng et al., IEEE Transactions on Electron Devices, 2022).", "limits": "There is no silicon channel, gate metal or fixed charge, and the layer was put at the interface by hand. The potentials have no explicit long-range electrostatics. PET-MAD's energies favour large dipoles more than r²SCAN's do, so it probably exaggerates differences between layers. The slab's free faces can set its gap. The melt's height is fixed by an assumed volume for each oxide, which the added thickness mostly repeats.", "note": "This is one small glass. Its step scatters from glass to glass by 0.6 to 1.2 V, depending on the layer, so only the mean of many is a prediction. A state's shares are as the DFT code divides it among the atoms, and another division would give other shares.", "zero_of_the_shifts": "The blank only adds HfO₂ to HfO₂, which should shift nothing, yet its vacuum step lies 0.21 ± 0.05 V from that of the stack with no layer, for an unknown cause. So the zero of these shifts is unsure by about that much, and those from the blank were mostly more negative than the measured ones.", "threshold_shift_of_all_cells_V": {"mean": 0.254, "standard_error": 0.081, "cells": 128, "mean_from_the_stack_with_no_layer": 0.468}, "r2SCAN": {"vacuum_step_hafnia_less_silica_eV": -1.793, "slab_gap_eV": 3.882, "highest_filled_state_shares": {"Si": 0.03, "O": 0.96, "Hf": 0.0, "Al": 0.02}, "lowest_empty_state_shares": {"Si": 0.0, "O": 0.39, "Hf": 0.6, "Al": 0.01}, "threshold_shift_V": 1.105, "largest_force_left_eV_per_angstrom": 0.069, "dopants": {"Al": {"effective_coordination_number": 3.92, "oxygen_bond_angstrom": 1.772, "share_of_its_oxygens_on_Si": 0.5, "share_of_its_oxygens_on_Hf": 0.5}}, "Si_O_Si_bridges": 41, "oxygens_on_one_Si": 14, "O_O_bonds": 0}, "structure_from_the_learned_potentials": {"cell_angstrom": [10.5, 10.5, 27.0], "elements": "Si O O O O O O O O O Si O Si O O Si Si Si O O O O Si O O O O O Si O O Si O O O Si Si O O O O O O O O Si O Si O O Si Si Si O Si Si Si Si O O Si O O Si O O O Si O O Si O O O Hf Hf Hf O O Hf Hf O O O O Hf O O O Hf O O Hf O O O Hf O O Hf Hf Hf O Hf O O O O Hf O Hf O O O Hf Hf O O O O Hf O Hf O Hf O O O O Hf O O O O O O O Hf O O O O Hf Hf O Al O Al O Al O O Al O", "tags": "1011111110001011000010010010010011111100010010001011111110001100110001112112111111112222111212121212212112212222211121222121221212221121112112221111111111", "positions_angstrom": [[7.482, 5.149, 10.618], [1.604, 3.578, 8.476], [9.062, 1.656, 9.367], [0.247, 3.135, 10.611], [0.527, 5.225, 13.632], [7.933, 9.741, 9.715], [6.5, 0.896, 11.278], [6.041, 4.7, 9.999], [4.07, 1.088, 12.374], [5.848, 6.997, 8.839], [1.526, 3.075, 6.943], [8.261, 9.441, 5.212], [9.289, 2.528, 10.68], [1.726, 1.472, 6.878], [0.828, 7.021, 11.72], [10.499, 8.094, 12.547], [8.939, 3.014, 5.858], [4.393, 4.19, 6.885], [9.164, 0.213, 7.335], [5.529, 4.785, 5.826], [1.473, 0.927, 12.179], [5.599, 0.946, 6.04], [9.341, 0.075, 5.717], [10.265, 9.458, 11.713], [7.541, 5.536, 7.396], [2.897, 3.779, 6.279], [0.536, 3.756, 16.369], [0.413, 10.182, 5.455], [8.28, 0.438, 8.655], [9.17, 7.441, 13.189], [4.138, 5.215, 8.118], [7.196, 8.347, 5.844], [1.943, 4.89, 11.124], [5.268, 9.154, 10.376], [3.03, 8.257, 9.503], [10.465, 0.424, 12.384], [2.925, 9.668, 8.752], [7.268, 5.82, 12.067], [1.435, 9.415, 7.695], [3.192, 10.084, 5.807], [8.231, 4.339, 5.154], [9.329, 1.508, 11.959], [5.116, 2.912, 7.581], [6.744, 0.899, 8.37], [8.19, 6.31, 9.674], [7.1, 5.345, 5.836], [7.702, 2.66, 6.882], [7.386, 6.855, 8.34], [2.728, 0.222, 9.969], [7.171, 6.848, 5.156], [1.688, 3.612, 10.133], [4.968, 5.783, 9.414], [0.14, 2.329, 17.078], [8.276, 3.764, 10.869], [2.866, 1.162, 11.313], [1.572, 5.75, 12.463], [6.692, 9.847, 10.818], [1.708, 10.411, 6.439], [7.702, 8.119, 7.373], [9.097, 1.572, 5.066], [7.833, 6.542, 13.392], [3.545, 8.558, 12.251], [4.488, 10.1, 8.036], [6.295, 1.896, 7.178], [2.043, 9.13, 15.986], [10.003, 0.204, 13.954], [5.653, 8.899, 5.862], [4.717, 10.113, 6.427], [10.487, 3.394, 6.369], [2.865, 2.628, 10.624], [4.065, 8.13, 10.775], [4.282, 6.496, 10.703], [4.741, 5.843, 21.934], [6.547, 4.198, 16.166], [10.401, 5.64, 15.495], [6.18, 9.346, 20.407], [7.774, 4.025, 17.87], [9.131, 2.326, 17.71], [9.758, 7.611, 16.084], [2.312, 0.278, 17.743], [5.121, 5.823, 16.805], [0.927, 8.482, 13.883], [6.401, 2.401, 18.116], [1.714, 6.119, 16.137], [2.299, 5.845, 21.883], [0.93, 2.345, 20.402], [9.992, 9.345, 21.934], [5.065, 0.596, 20.116], [1.081, 5.951, 18.395], [7.769, 0.346, 17.774], [3.704, 9.246, 17.946], [10.314, 7.595, 20.119], [0.038, 9.438, 15.61], [5.066, 7.594, 20.12], [6.872, 0.268, 13.808], [10.315, 4.096, 20.118], [2.344, 7.588, 17.644], [2.299, 2.346, 21.875], [7.069, 8.884, 12.048], [8.846, 4.094, 21.511], [6.183, 2.345, 20.412], [5.264, 2.331, 16.285], [9.992, 5.845, 21.933], [8.214, 7.465, 17.763], [3.662, 5.986, 18.15], [5.065, 4.094, 20.119], [2.341, 0.593, 19.92], [8.493, 2.522, 14.909], [0.931, 5.846, 20.408], [2.3, 9.349, 21.88], [3.593, 4.093, 21.508], [7.55, 2.348, 21.89], [7.593, 4.091, 19.927], [3.986, 4.023, 16.613], [2.231, 4.477, 17.686], [3.056, 8.082, 14.144], [7.593, 0.6, 19.927], [2.832, 6.278, 13.363], [7.592, 7.595, 19.926], [4.74, 9.344, 21.931], [3.593, 0.593, 21.505], [0.627, 0.878, 16.497], [6.18, 5.844, 20.409], [8.974, 5.5, 17.256], [3.594, 7.593, 21.509], [7.55, 9.348, 21.88], [6.361, 9.499, 18.326], [2.343, 4.097, 19.921], [4.006, 7.376, 16.041], [8.845, 7.594, 21.51], [9.994, 2.344, 21.931], [10.314, 0.594, 20.116], [6.499, 5.648, 18.317], [8.256, 5.261, 14.36], [4.741, 2.342, 21.934], [3.658, 1.279, 16.685], [8.92, 9.239, 18.131], [5.204, 9.175, 16.62], [7.55, 5.846, 21.882], [1.116, 9.195, 18.296], [6.507, 7.564, 16.712], [2.343, 7.595, 19.925], [0.93, 9.345, 20.406], [8.846, 0.594, 21.51], [8.68, 10.385, 15.97], [8.376, 0.85, 14.525], [5.87, 2.72, 14.121], [7.337, 3.739, 14.586], [6.721, 7.411, 14.135], [5.752, 1.362, 12.805], [4.811, 9.237, 14.546], [6.198, 0.517, 16.356], [6.331, 9.041, 13.599], [1.343, 2.419, 18.251]]}, "structure_after_r2SCAN": {"cell_angstrom": [10.5, 10.5, 27.0], "elements": "Si O O O O O O O O O Si O Si O O Si Si Si O O O O Si O O O O O Si O O Si O O O Si Si O O O O O O O O Si O Si O O Si Si Si O Si Si Si Si O O Si O O Si O O O Si O O Si O O O Hf Hf Hf O O Hf Hf O O O O Hf O O O Hf O O Hf O O O Hf O O Hf Hf Hf O Hf O O O O Hf O Hf O O O Hf Hf O O O O Hf O Hf O Hf O O O O Hf O O O O O O O Hf O O O O Hf Hf O Al O Al O Al O O Al O", "tags": "1011111110001011000010010010010011111100010010001011111110001100110001112112111111112222111212121212212112212222211121222121221212221121112112221111111111", "positions_angstrom": [[7.491, 5.073, 10.566], [1.604, 3.578, 8.476], [9.097, 1.638, 9.346], [0.301, 3.085, 10.646], [0.615, 5.012, 13.444], [7.953, 9.68, 9.639], [6.549, 0.793, 11.178], [6.067, 4.639, 9.912], [4.101, 0.93, 12.317], [5.848, 6.997, 8.839], [1.526, 3.075, 6.943], [8.261, 9.441, 5.212], [9.342, 2.473, 10.675], [1.726, 1.472, 6.878], [0.965, 6.854, 11.55], [10.591, 7.919, 12.341], [8.939, 3.014, 5.858], [4.393, 4.19, 6.885], [9.164, 0.213, 7.335], [5.529, 4.785, 5.826], [1.507, 0.806, 12.15], [5.599, 0.946, 6.04], [9.341, 0.075, 5.717], [10.357, 9.309, 11.54], [7.541, 5.536, 7.396], [2.897, 3.779, 6.279], [0.625, 3.392, 16.158], [0.413, 10.182, 5.455], [8.28, 0.438, 8.655], [9.263, 7.208, 12.902], [4.138, 5.215, 8.118], [7.196, 8.347, 5.844], [2.13, 4.748, 11.037], [5.236, 9.112, 10.343], [3.081, 8.132, 9.36], [10.511, 0.259, 12.268], [2.927, 9.584, 8.696], [7.194, 5.683, 12.028], [1.435, 9.415, 7.695], [3.192, 10.084, 5.807], [8.231, 4.339, 5.154], [9.379, 1.377, 11.897], [5.116, 2.912, 7.581], [6.744, 0.899, 8.37], [8.19, 6.275, 9.67], [7.1, 5.345, 5.836], [7.702, 2.66, 6.882], [7.386, 6.855, 8.34], [2.69, 0.042, 9.971], [7.171, 6.848, 5.156], [1.748, 3.489, 10.1], [4.991, 5.751, 9.394], [0.232, 1.978, 16.886], [8.312, 3.701, 10.853], [2.888, 1.007, 11.269], [1.686, 5.597, 12.338], [6.701, 9.742, 10.721], [1.708, 10.411, 6.439], [7.702, 8.119, 7.373], [9.097, 1.572, 5.066], [7.94, 6.363, 13.282], [3.429, 8.483, 12.127], [4.488, 10.1, 8.036], [6.295, 1.896, 7.178], [2.113, 8.835, 15.809], [10.04, -0.039, 13.812], [5.653, 8.899, 5.862], [4.717, 10.113, 6.427], [10.487, 3.394, 6.369], [2.888, 2.444, 10.529], [4.046, 8.059, 10.69], [4.321, 6.44, 10.699], [4.86, 5.449, 21.725], [6.621, 3.905, 15.987], [10.502, 5.308, 15.324], [6.299, 8.952, 20.199], [7.87, 3.664, 17.659], [9.235, 1.962, 17.541], [9.826, 7.253, 15.87], [2.413, -0.101, 17.513], [5.202, 5.473, 16.634], [0.957, 8.273, 13.72], [6.503, 2.045, 17.906], [1.812, 5.775, 15.952], [2.419, 5.451, 21.674], [1.049, 1.951, 20.193], [10.111, 8.95, 21.725], [5.184, 0.202, 19.907], [1.181, 5.56, 18.191], [7.854, 0.0, 17.57], [3.809, 8.896, 17.754], [10.433, 7.201, 19.911], [0.06, 9.119, 15.45], [5.186, 7.2, 19.912], [6.919, 0.095, 13.671], [10.435, 3.702, 19.909], [2.444, 7.211, 17.452], [2.419, 1.951, 21.667], [7.097, 8.722, 11.898], [8.965, 3.699, 21.302], [6.302, 1.95, 20.204], [5.35, 1.99, 16.09], [10.111, 5.45, 21.725], [8.318, 7.106, 17.567], [3.751, 5.612, 17.97], [5.185, 3.699, 19.911], [2.46, 0.198, 19.712], [8.544, 2.289, 14.808], [1.05, 5.452, 20.199], [2.419, 8.954, 21.672], [3.712, 3.698, 21.299], [7.67, 1.953, 21.681], [7.713, 3.696, 19.718], [4.076, 3.665, 16.428], [2.334, 4.092, 17.479], [3.103, 7.913, 14.013], [7.712, 0.206, 19.718], [2.922, 6.112, 13.266], [7.712, 7.2, 19.717], [4.86, 8.95, 21.723], [3.713, 0.199, 21.297], [0.689, 0.522, 16.307], [6.299, 5.449, 20.201], [9.075, 5.142, 17.083], [3.714, 7.199, 21.3], [7.669, 8.954, 21.672], [6.497, 9.102, 18.13], [2.462, 3.702, 19.713], [4.095, 7.057, 15.872], [8.964, 7.2, 21.301], [10.113, 1.949, 21.722], [10.433, 0.2, 19.907], [6.581, 5.247, 18.137], [8.351, 5.036, 14.199], [4.86, 1.948, 21.726], [3.732, 0.957, 16.492], [9.044, 8.887, 17.867], [5.313, 8.796, 16.453], [7.67, 5.452, 21.674], [1.22, 8.809, 18.097], [6.582, 7.163, 16.575], [2.462, 7.2, 19.717], [1.05, 8.951, 20.197], [8.965, 0.2, 21.302], [8.712, 10.078, 15.756], [8.445, 0.626, 14.364], [5.946, 2.517, 13.954], [7.413, 3.515, 14.414], [6.97, 7.327, 14.096], [5.788, 1.194, 12.687], [4.899, 8.968, 14.386], [6.258, 0.165, 16.203], [6.441, 8.869, 13.473], [1.441, 2.056, 18.044]]}, "run_times": ["melt and quench of 2 cells with the learned potential PET-MAD, 64 runs (154 atoms): 1,910 to 7,190 s each on 4 vCPUs (AMD EPYC, Intel Xeon).", "r²SCAN relaxation, 128 runs (154 atoms): 103 to 840 s each on 16 vCPUs (AMD EPYC, Intel Xeon).", "HSE06 single point, 4 runs (154 atoms): 361 to 595 s each on 16 vCPUs (AMD EPYC)."]}